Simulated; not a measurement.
{"formula": "Gd3RuO7", "space_group": "Cmc2_1", "property": "Raman spectrum", "method": {"name": "harmonic modes at Γ, from force constants by displacements in r²SCAN", "program": "The DFT code, with our own scripts for the modes and their symmetries", "known_error": "In our tests on 11 magnets with a gap, ten of them with a U, half of 62 measured Raman lines were met within 1.2%, and nine in ten within 3.8%."}, "notes": ["Only a few kinds of bond are examined in naming a mode's motion, so it may also stretch others.", "The magnetic order has less symmetry than the atoms, and the modes are averaged over its domains, so any splitting that it causes is left out.", "Scattering by magnons is left out.", "The remaining notes are on the crystal's structure and ground state.", "r²SCAN can choose the wrong magnetic order, or give one to a crystal that really has none."], "caution": "The crystal's structure or ground state is in some doubt; see the notes after the results.", "values": {"lines_allowed_by_symmetry": 63, "strongest_line_cm-1": null, "strongest_line_percent_of_area": null, "strongest_line_efficiency_1e-9_per_cm_per_sr": null, "total_efficiency_1e-9_per_cm_per_sr": null, "lines": [{"frequency_cm-1": 72, "symmetry": "A1", "kinetic_energy_and_motion": "Gd 95%"}, {"frequency_cm-1": 74, "symmetry": "B2", "kinetic_energy_and_motion": "Gd 90%"}, {"frequency_cm-1": 81, "symmetry": "A2", "kinetic_energy_and_motion": "Gd 84%"}, {"frequency_cm-1": 85, "symmetry": "B1", "kinetic_energy_and_motion": "Gd 69%, O 17%"}, {"frequency_cm-1": 89, "symmetry": "A1", "kinetic_energy_and_motion": "Gd 95%"}, {"frequency_cm-1": 93, "symmetry": "A2", "kinetic_energy_and_motion": "Gd 63%, O 34%"}, {"frequency_cm-1": 104, "symmetry": "A1", "kinetic_energy_and_motion": "Gd 92%"}, {"frequency_cm-1": 113, "symmetry": "B1", "kinetic_energy_and_motion": "O 49%, Gd 49%"}, {"frequency_cm-1": 123, "symmetry": "A2", "kinetic_energy_and_motion": "Gd 96%"}, {"frequency_cm-1": 124, "symmetry": "B2", "kinetic_energy_and_motion": "Gd 89%"}, {"frequency_cm-1": 133, "symmetry": "A1", "kinetic_energy_and_motion": "Gd 93%"}, {"frequency_cm-1": 142, "symmetry": "A2", "kinetic_energy_and_motion": "Gd 57%, O 41%"}, {"frequency_cm-1": 145, "symmetry": "B2", "kinetic_energy_and_motion": "Gd 41%, O 31%, Ru 27%"}, {"frequency_cm-1": 153, "symmetry": "A1", "kinetic_energy_and_motion": "Ru 58%, Gd 35%"}, {"frequency_cm-1": 157, "symmetry": "A1", "kinetic_energy_and_motion": "O 51%, Ru 47%"}, {"frequency_cm-1": 162, "symmetry": "B1", "kinetic_energy_and_motion": "Gd 73%, O 24%"}, {"frequency_cm-1": 168, "symmetry": "B2", "kinetic_energy_and_motion": "Gd 95%"}, {"frequency_cm-1": 178, "symmetry": "A2", "kinetic_energy_and_motion": "Gd 75%, O 20%"}, {"frequency_cm-1": 181, "symmetry": "B2", "kinetic_energy_and_motion": "Gd 93%"}, {"frequency_cm-1": 196, "symmetry": "B1", "kinetic_energy_and_motion": "O 38%, Gd 38%, Ru 24%"}, {"frequency_cm-1": 202, "symmetry": "A2", "kinetic_energy_and_motion": "Ru 47%, O 42%"}, {"frequency_cm-1": 211, "symmetry": "B1", "kinetic_energy_and_motion": "Gd 75%, O 24%"}, {"frequency_cm-1": 247, "symmetry": "A2", "kinetic_energy_and_motion": "O 94%"}, {"frequency_cm-1": 258, "symmetry": "A1", "kinetic_energy_and_motion": "O 91%"}, {"frequency_cm-1": 260, "symmetry": "A2", "kinetic_energy_and_motion": "O 94%"}, {"frequency_cm-1": 267, "symmetry": "A1", "kinetic_energy_and_motion": "O 85%"}, {"frequency_cm-1": 269, "symmetry": "B2", "kinetic_energy_and_motion": "Ru 55%, O 42%"}, {"frequency_cm-1": 287, "symmetry": "B1", "kinetic_energy_and_motion": "O 84%, Gd 15%"}, {"frequency_cm-1": 289, "symmetry": "B2", "kinetic_energy_and_motion": "O 67%, Ru 29%"}, {"frequency_cm-1": 318, "symmetry": "B1", "kinetic_energy_and_motion": "O 96%"}, {"frequency_cm-1": 320, "symmetry": "A1", "kinetic_energy_and_motion": "O 76%, Ru 23%"}, {"frequency_cm-1": 326, "symmetry": "B1", "kinetic_energy_and_motion": "O 99%"}, {"frequency_cm-1": 335, "symmetry": "A2", "kinetic_energy_and_motion": "O 93%"}, {"frequency_cm-1": 337, "symmetry": "B2", "kinetic_energy_and_motion": "O 94%"}, {"frequency_cm-1": 342, "symmetry": "A2", "kinetic_energy_and_motion": "O 87%"}, {"frequency_cm-1": 354, "symmetry": "B1", "kinetic_energy_and_motion": "O 94%"}, {"frequency_cm-1": 355, "symmetry": "A1", "kinetic_energy_and_motion": "O 91%"}, {"frequency_cm-1": 365, "symmetry": "A2", "kinetic_energy_and_motion": "O 89%"}, {"frequency_cm-1": 366, "symmetry": "B1", "kinetic_energy_and_motion": "O 98%"}, {"frequency_cm-1": 376, "symmetry": "B2", "kinetic_energy_and_motion": "O 71%, Ru 24%"}, {"frequency_cm-1": 380, "symmetry": "B2", "kinetic_energy_and_motion": "O 94%"}, {"frequency_cm-1": 386, "symmetry": "A1", "kinetic_energy_and_motion": "O 96%"}, {"frequency_cm-1": 391, "symmetry": "A1", "kinetic_energy_and_motion": "O 95%"}, {"frequency_cm-1": 392, "symmetry": "B1", "kinetic_energy_and_motion": "O 76%, Ru 22%"}, {"frequency_cm-1": 412, "symmetry": "B2", "kinetic_energy_and_motion": "O 97%"}, {"frequency_cm-1": 420, "symmetry": "A2", "kinetic_energy_and_motion": "O 100%"}, {"frequency_cm-1": 437, "symmetry": "B2", "kinetic_energy_and_motion": "O 81%, Ru 17%"}, {"frequency_cm-1": 446, "symmetry": "B2", "kinetic_energy_and_motion": "O 99%"}, {"frequency_cm-1": 457, "symmetry": "A1", "kinetic_energy_and_motion": "O 99%"}, {"frequency_cm-1": 471, "symmetry": "A2", "kinetic_energy_and_motion": "O 97%"}, {"frequency_cm-1": 477, "symmetry": "B1", "kinetic_energy_and_motion": "O 89%; stretches Ru–O"}, {"frequency_cm-1": 495, "symmetry": "A1", "kinetic_energy_and_motion": "O 84%, Ru 16%; stretches Ru–O"}, {"frequency_cm-1": 498, "symmetry": "B2", "kinetic_energy_and_motion": "O 93%"}, {"frequency_cm-1": 511, "symmetry": "A2", "kinetic_energy_and_motion": "O 90%; stretches Ru–O"}, {"frequency_cm-1": 536, "symmetry": "A1", "kinetic_energy_and_motion": "O 100%"}, {"frequency_cm-1": 560, "symmetry": "B1", "kinetic_energy_and_motion": "O 99%"}, {"frequency_cm-1": 567, "symmetry": "B2", "kinetic_energy_and_motion": "O 92%; stretches Ru–O"}, {"frequency_cm-1": 600, "symmetry": "B1", "kinetic_energy_and_motion": "O 95%; stretches Ru–O"}, {"frequency_cm-1": 613, "symmetry": "A1", "kinetic_energy_and_motion": "O 97%; stretches Ru–O"}, {"frequency_cm-1": 626, "symmetry": "B2", "kinetic_energy_and_motion": "O 98%; stretches Ru–O"}, {"frequency_cm-1": 645, "symmetry": "A2", "kinetic_energy_and_motion": "O 99%; stretches Ru–O"}, {"frequency_cm-1": 695, "symmetry": "A1", "kinetic_energy_and_motion": "O 99%; stretches Ru–O"}, {"frequency_cm-1": 785, "symmetry": "B2", "kinetic_energy_and_motion": "O 100%; stretches Ru–O"}], "optical_modes_by_where_symmetry_allows_them": {"Raman": "15A2", "Raman and infrared": "17A1 + 14B1 + 17B2"}}, "structure": {"cell": {"a": 10.626, "b": 7.397, "c": 7.38}, "sites": [["Gd", "4a", 0, 0.0333, 0], ["Gd", "8b", 0.2247, 0.2984, 0.2572], ["Ru", "4a", 0, 0.4988, 0.5088], ["O", "4a", 0, 0.416, 0.2586], ["O", "8b", 0.1255, 0.3063, 0.9695], ["O", "8b", 0.1304, 0.3254, 0.5485], ["O", "8b", 0.1327, 0.0243, 0.2569]], "relaxed_in": "r²SCAN", "starting_structure": "a calculated one from the Materials Project"}, "ground_state": {"method": "r²SCAN", "program": "dft", "energy_above_hull_meV_per_atom": 0, "magnetic_order": "ferrimagnetic", "kind_of_order_is_decided_in_this_method": false}, "notes_on_the_results": {"notes": ["The lines' areas aren't calculated. The DFT code gives a magnet's only in a GGA, and in PBEsol without a U this one has no gap, or almost none.", "A separate calculation of its harmonic spectrum, by frozen waves, found no imaginary mode at its own wavevectors.", "The remaining notes are on the crystal's structure and ground state.", "The crystal's relaxation began in space group Cmcm with 22 atoms in the primitive cell, and didn't keep that symmetry.", "The magnetic order is undecided, since the lowest states are too close to rank with confidence.", "Without a U, the gap in r²SCAN of a compound with moments on an open d shell can be several times too narrow.", "The ground state leaves out spin–orbit coupling, which is strong on Ru, and can change or remove the moments, and with them the order and any gap."]}, "run_times": {"this_property": ["r²SCAN finite-difference Γ-point phonons with their ground state (22 atoms, 90 k-points, spin-polarised): 92 min on 16 vCPUs (AMD EPYC).", "PBEsol single point (22 atoms, 36 k-points, spin-polarised): 64 s on 4 vCPUs (AMD EPYC).", "Together these used 25 vCPU-hours."]}}